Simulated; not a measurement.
{"formula": "TaV2Au2", "space_group": "I4/mmm", "property": "magnetic ground state among collinear orders", "method": {"name": "r²SCAN", "program": "dft", "known_error": "On metals of V to Ni other than oxides and halides in our tests, it told rightly whether a magnet has a net moment or is an antiferromagnet in 82 of 96, made strong magnets' net moments 14% too large on average, and gave moments to 13 of 22 that have no magnetic order. Its competing phases and elements may have used any of our builds. Put on one zero, their energies agreed within 0.13 meV per atom in nine of ten, but about one magnetic run in fifty ended in another state."}, "notes": ["The moments are spins alone, and a site's is that within a sphere whose radius is about 0.4 of its atom's shortest bond.", "The values with spin–orbit coupling rest on a further run, with no atom moved and the spins started along c. All the others leave it out.", "Plain r²SCAN's moments in the antiferromagnetic metals that we tested were about right where the measured ones are large, but 1 to 2 μB too high where those are about 2 μB or less. Plain r²SCAN also gives moments, small or large, to many metals that have no magnetic order.", "r²SCAN's large moments on V made several metals' volumes over 5% too large in our tests."], "caution": "Some of these results are doubtful; see the notes after them.", "values": {"magnetic_order": "antiferromagnetic", "kind_of_order_is_decided_in_this_method": true, "net_moment_μB_per_formula_unit": 0.0, "site_moments_μB": {"V": [1.82, -1.82]}, "with_spin_orbit": {"sizes_of_spin_moments_μB": {"V": 1.79}}, "without_it_on_the_same_k_points": {"sizes_of_spin_moments_μB": {"V": 1.82}}, "list_of_orders": [{"order": "the ground state's order (spins opposed in all of the V–V pairs at 2.94 Å and all at 3.23 Å)", "energy_meV_per_magnetic_atom": -112}, {"order": "spins opposed in all of the V–V pairs at 2.94 Å and none at 3.23 Å (0.9 μB on V)", "energy_meV_per_magnetic_atom": -12.8}, {"order": "no moments", "energy_meV_per_magnetic_atom": 0}]}, "structure": {"cell": {"a": 3.274, "c": 15.145}, "sites": [["Ta", "2a", 0, 0, 0], ["V", "4e", 0, 0, 0.4028], ["Au", "4e", 0, 0, 0.1952]], "relaxed_in": "r²SCAN", "starting_structure": "a calculated one from the Open Quantum Materials Database"}, "ground_state": {"method": "r²SCAN", "program": "dft", "energy_above_hull_meV_per_atom": 24}, "notes_on_the_results": {"notes": ["By their coarse meshes of k-points, the list's energies can be several meV off.", "Spins are opposed in all of the V–V pairs at 2.95 Å and in all at 3.27 Å.", "This is the lowest state found from eight collinear starts. The list's distances and energies, per V, are from rougher runs with fewer k-points, on the structure relaxed from parallel spins. With the two compared states relaxed and with the full k-points, this state lies 131 meV per V below the state without moments."]}}